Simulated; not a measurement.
{"formula": "Y3Ni2Zn", "space_group": "P4/mmm", "property": "orbital make-up of the electronic states", "method": {"name": "r²SCAN, with Löwdin's projections of the states", "program": "our DFT code", "known_error": "In our tests on 61 crystals, our DFT code and VASP agreed within 0.05 eV on a centre and 1 point on a share nine times in ten, but another choice of orbitals often changes a share by 10 to 60% of itself, and typically moves a centre by 0.1 eV, or by 0.3 for an early metal's d and 0.7 for a metal's p."}, "notes": ["Our DFT code projects the states on free atoms' orbitals, made orthogonal by Löwdin's method, and our own script averages over energy, so counts and shares are approximate.", "A shell's centre is the mean energy of the middle 80% of its filled states, over all its element's atoms, and its marks are the means around their 10% and 90% points. Its count includes its share of the bonds, so a formally empty shell has one too.", "In our tests against measurement (in arXiv:1505.05245 and arXiv:2007.11150), r²SCAN put the d states of Zn and Cd 1.6 to 3.2 eV too high.", "Energies are from the Fermi level, and states are counted down to −12 eV, or −17 for Y 4d and Zn 3d. A shell may have gaps between its marks, so its centre is a mean and needn't be a level. Weight in a distant band can pull a mark far out, and the centre too.", "Densities of states are of both spins, and are converged to about 5%, except beside narrow peaks and in dips. Those at the Fermi level are averaged over about 0.1 eV, so beside a steep edge they take in its tail.", "The rest of the states lies in shells that aren't named, such as most elements' outer s, or in no orbital, as between the atoms. Most metals' empty p shells aren't projected on, so their neighbours' counts and shares take in part of that weight.", "The d shell of Y is wide enough to take in part of the neighbours' states, so its weight in the filled states and at the Fermi level can be too high."], "values": {"filled_shells": {"Y 4d": {"electrons_per_atom": 2.3, "centre_eV": -2.0, "lower_mark_eV": -3.9, "upper_mark_eV": -0.4}, "Ni 3d": {"electrons_per_atom": 8.9, "centre_eV": -1.8, "lower_mark_eV": -2.4, "upper_mark_eV": -1.1}, "Zn 3d": {"electrons_per_atom": 9.9, "centre_eV": -7.32, "lower_mark_eV": -7.4, "upper_mark_eV": -7.2}}, "states_at_the_fermi_level_per_eV_per_atom": 0.69, "mean_states_per_eV_per_atom_in_ranges_from_the_fermi_level": {"−1.5 to 0 eV": 0.78, "−0.3 to 0 eV": 0.64, "0 to 0.3 eV": 0.67, "0 to 1.5 eV": 0.79}, "shares_at_the_fermi_level_percent": {"Y 4d": 47, "Ni 3d": 26, "the rest": 26}, "states_at_the_fermi_level_per_eV_per_atom_of_its_element": {"Y 4d": 0.65, "Ni 3d": 0.54, "Zn 3d": 0.012}}, "structure": {"cell": {"a": 3.432, "c": 10.305}, "sites": [["Y", "1a", 0, 0, 0], ["Y", "2g", 0, 0, 0.3196], ["Ni", "2h", 0.5, 0.5, 0.1627], ["Zn", "1d", 0.5, 0.5, 0.5]], "relaxed_in": "r²SCAN", "starting_structure": "a calculated one from the Alexandria database"}, "ground_state": {"method": "r²SCAN", "program": "our DFT code", "energy_above_hull_meV_per_atom": 42, "magnetic_order": "none"}, "notes_on_the_results": {"notes": ["Within 1.5 eV of the Fermi level the density of states, per eV and atom and averaged over about 0.1 eV, is highest (2.63) at the lower end of that range. Within 1.5 eV of the Fermi level it is lowest (0.29) at the upper end of that range."]}, "run_times": {"this_property": ["Our DFT code, r²SCAN single point with density of states (6 atoms, 400 k-points, 2,527-point k-mesh for the density of states): 33 s on 4 vCPUs (AMD EPYC)."]}}